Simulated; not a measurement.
{"formula": "CaHClF2", "space_group": "P2_1/m", "property": "effective masses", "method": {"name": "r²SCAN without spin–orbit coupling or phonons, as the bare bands' conductivity masses, averaged over each edge's carriers at 300 K", "program": "The DFT code and BoltzTraP2 26.3.1", "known_error": "In our tests against HSE06 with spin–orbit coupling, r²SCAN's mean masses were 8% off for the electrons of 12 semiconductors and 13% off for the holes of nine, which were mostly too light."}, "notes": ["A carrier's mass is the harmonic mean over directions.", "The distance to the next band is the least at one k-point, among the states within 0.1 eV of the edge.", "Values are capped at 50 mₑ. A heavier mass is only rough, and the interpolation's noise can make it far too light.", "The remaining notes are on the crystal's structure and ground state.", "The gap of a halide in r²SCAN is typically 25 to 35% too narrow, by our tests."], "structure": {"cell": {"a": 5.048, "b": 3.915, "c": 6.799, "beta": 102.97}, "sites": [["Ca", "2e", 0.1664, 0.25, 0.2445], ["H", "2e", 0.3758, 0.25, 0.8667], ["Cl", "2e", 0.7307, 0.25, 0.4372], ["F", "2e", 0.1081, 0.25, 0.8899], ["F", "2e", 0.5769, 0.25, 0.8732]], "relaxed_in": "r²SCAN", "starting_structure": "a calculated one from the Alexandria database"}, "values": {"electron_mass_mₑ": 1.0, "electron_masses_by_direction_mₑ": {"along b": 0.9, "at 7° from a": 0.95, "at 7° from the normal to the ab plane": 1.3}, "electron_density_of_states_mass_mₑ": 1.2, "effective_density_of_conduction_states_at_300_K_per_cm3": 3.4e+19, "conduction_bottom_at": "Γ", "distance_to_the_next_conduction_band_eV": 0.04, "hole_mass_mₑ": 1.8, "hole_masses_by_direction_mₑ": {"along a": 1.1, "along b": 1.4, "normal to the ab plane": "over 50"}, "hole_density_of_states_mass_mₑ": 8.8, "effective_density_of_valence_states_at_300_K_per_cm3": 6.5e+20, "valence_top_at": "Γ", "distance_to_the_next_valence_band_eV": 0.0}, "ground_state": {"method": "r²SCAN", "program": "dft", "energy_above_hull_meV_per_atom": 27, "magnetic_order": "none"}, "notes_on_the_results": {"notes": ["Holes, whose edge lies at Γ: 1.11 mₑ along a, 1.37 along b and over 410 normal to the ab plane, with a harmonic mean of 1.84. Their density-of-states mass, with all bands and valleys, is 8.78 mₑ. At the edge's own wavevector, the next band lies 0.02 eV lower. Among the states within 0.1 eV of the edge, that vertical distance falls to zero."]}, "run_times": {"this_property": ["r²SCAN single point with band energies, 2 runs (10 atoms, 72 k-points): 9 s (bands at 2 k-points) and 11 s (bands at 117 k-points) on 4 vCPUs (Intel Xeon).", "r²SCAN single point with band energies, 4 runs (10 atoms, 72 k-points): from 3 s (bands at 300 k-points) to 9 s (bands at 265 k-points) on 16 vCPUs, summing to 23 s.", "BoltzTraP2, band interpolation and Boltzmann transport (10 atoms, 4 bands, 650 irreducible k-points): 8 s on 4 vCPUs (AMD EPYC).", "Together these used 8.0 vCPU-minutes."]}}